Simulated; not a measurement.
{"formula": "BaSrTiSe4", "space_group": "P2_1/m", "property": "band gap", "method": {"name": "HSE06, without phonons or spin–orbit coupling, but for the values that name the coupling", "program": "dft", "known_error": "In our tests on 150 semiconductors to which it gave 1 to 4 eV, HSE06 missed the measured gap by 0.3 eV on average, and was up to about 1 eV too narrow in ionic ones."}, "notes": ["HSE06's band edges were sought on its k-mesh, at points where the ground state's bands lie at or near their edges, and where its own levels pointed to a narrower gap. So a place that symmetry doesn't fix is usually taken from those bands, and is only rough.", "Coordinates of k are in the reciprocal axes of the conventional cell."], "values": {"band_gap_eV": 2.57, "gap_type": "indirect", "valence_top_at": "near k = (0.25, 0, −0.03)", "conduction_bottom_at": "zone-boundary point k = (0.5, 0, 0)", "least_direct_gap_eV": 2.6, "least_direct_gap_at": "zone-boundary point k = (0.5, 0, 0)", "band_gap_with_spin_orbit_eV": 2.56}, "structure": {"cell": {"a": 7.053, "b": 6.983, "c": 8.948, "beta": 108.31}, "sites": [["Ba", "2e", 0.2284, 0.25, 0.4305], ["Sr", "2e", 0.277, 0.25, 0.9502], ["Ti", "2e", 0.7198, 0.25, 0.8067], ["Se", "2e", 0.903, 0.25, 0.0767], ["Se", "2e", 0.9172, 0.25, 0.6339], ["Se", "4f", 0.4911, 0.5086, 0.7485]], "relaxed_in": "r²SCAN+rVV10", "starting_structure": "a calculated one from the Alexandria database"}, "ground_state": {"method": "r²SCAN+rVV10", "program": "dft", "energy_above_hull_meV_per_atom": 19, "band_gap_eV": 2.04, "magnetic_order": "none"}, "notes_on_the_results": {"notes": ["At their nearest, the two edges' k-points lie 0.24 Å⁻¹ apart.", "The gap with spin–orbit coupling is HSE06's, less the 0.01 eV that the coupling takes from the gap in r²SCAN on this structure."]}, "run_times": {"this_property": ["HSE06 single point with band energies (14 atoms, 24 k-points, bands at 7 k-points): 22 s on 16 vCPUs (AMD EPYC).", "r²SCAN single point (14 atoms, 24 k-points): 15 s on 4 vCPUs (AMD EPYC).", "r²SCAN single point (14 atoms, 96 k-points): 12 s on 16 vCPUs (AMD EPYC).", "r²SCAN single point with band energies (14 atoms, 24 k-points, bands at 76 k-points): 18 s on 16 vCPUs (AMD EPYC).", "r²SCAN single point with band energies, 2 runs (14 atoms, 24 k-points): 15 s (bands at 13 k-points) and 20 s (bands at 22 k-points) on 4 vCPUs (AMD EPYC).", "r²SCAN+SOC single point with band energies (14 atoms, 24 k-points, with a search for the band edges over many further k-points): 43 s on 16 vCPUs (AMD EPYC).", "Together these used 29 vCPU-minutes.", "Of these, the runs added for a study of the band edges with spin–orbit coupling (methods run: r²SCAN, r²SCAN+SOC) used 23 vCPU-minutes.", "A calculation may also rest on runs that weren't added for it."]}}